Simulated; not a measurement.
{"formula": "GaAlTe3", "space_group": "Cc", "property": "point defect", "of": {"defect": "Si on Al's site"}, "method": {"name": "r²SCAN+rVV10 supercell at one k-point, searched from several starting structures in PBEsol, corrected for its size, and set against HSE06's band edges", "program": "VASP 6.6.1, with our DFT code for the band edges and the permittivity, and pydefect 0.10.1 for the correction"}, "notes": ["Charges from +1 to −1 were calculated, in a supercell of 50 atoms whose images lie 11.7 Å apart. There, at one mean-value k-point, away from Γ, VASP relaxed twelve defect structures with PBEsol, and then, with r²SCAN+rVV10, the best at each charge that the defect held. A relaxation stops, often at its first step in the second functional, once it is predicted to gain under 4 meV more in the first or 8 meV in the second, and that gain is counted. One that runs out of steps may have up to 50 meV left. The size correction (after Kumagai and Oba) uses a static permittivity of 10.7 to 13.4 by axis.", "Only the nearest neighbours are listed, so longer bonds may be left out.", "The remaining notes are on the crystal's structure and ground state.", "Without spin–orbit coupling, a narrow gap in r²SCAN+rVV10 of a compound of Sb, Te, Hg or Tl can be too wide as well as too narrow.", "With spin–orbit coupling a gap in r²SCAN+rVV10 is usually too narrow, so it needn't be nearer the real one than the gap without."], "caution": "Some of these results are doubtful; see the notes after them.", "structure": {"cell": {"a": 7.243, "b": 12.686, "c": 7.218, "beta": 108.55}, "sites": [["Ga", "4a", 0, 0.2505, 0], ["Al", "4a", 0.0284, 0.0866, 0.5042], ["Te", "4a", 0.3623, 0.4225, 0.6183], ["Te", "4a", 0.3894, 0.2375, 0.1119], ["Te", "4a", 0.3994, 0.083, 0.6456]], "relaxed_in": "r²SCAN+rVV10", "starting_structure": "a calculated one, made by putting other elements into a structure from the Materials Project or the Crystallography Open Database and relaxing it with the learned potential PET-OMat"}, "values": {"host_band_gap_eV": 1.4, "stable_charges": [1, -1], "transition_levels": [{"charges": "+1/-1", "above_valence_band_eV": 1.02, "below_conduction_band_eV": 0.38}], "formation_energy_with_fermi_level_at_valence_band_top_eV": {"+1": 0.1, "0": 1.23, "-1": 2.14}, "formation_energy_with_fermi_level_in_mid_gap_eV": 0.8, "growth_for_these_energies": {"favours_the_defect": "most", "chemical_potentials_from_elements_at_0_K_eV": {"Si": -0.03, "Al": -1.02}, "in_equilibrium_with": ["solid Al₂Te₃ from the Materials Project", "solid AlSiTe₃ from the Materials Project"]}, "capture_of_a_carrier": {"charge_before": -1, "captures": "hole", "zero_phonon_line_eV": 0.92, "relaxation_energy_eV": 0.61, "mean_phonon_energy_meV": null, "huang_rhys_factor": null, "classical_barrier_to_nonradiative_capture_eV": null, "emission_peak_if_radiative_eV": null, "emission_width_at_300_K_eV": null}}, "ground_state": {"method": "r²SCAN+rVV10", "program": "our DFT code", "energy_above_hull_meV_per_atom": 2, "magnetic_order": "none"}, "notes_on_the_results": {"notes": ["Aligned by the mean electrostatic potential, HSE06's valence-band top lies 0.23 eV below r²SCAN+rVV10's, and its conduction-band bottom 0.19 eV above r²SCAN+rVV10's, whose gap is 0.98 eV with the supercell's settings. These values leave out spin–orbit coupling, which narrows the ground state's gap by 0.15 eV. Unless it is said below, a deep level stays put while those edges move, so its depth changes by that edge's shift.", "The level (+1/−1) takes more than one electron at once (negative U), and there the charge 0 lies 0.11 eV higher.", "At a charge of +1, it has 4 Te at 2.47 to 2.60 Å, where Al had 4 Te at 2.55 to 2.66 Å. At a charge of −1, it has 3 Te at 2.56 to 2.75 Å and 1 Al at 2.89 Å, where Al had 4 Te at 2.55 to 2.66 Å (of which 1 Te is now 4.37 Å away), and lies 1.9 Å off the site.", "These energies put the crystal 2 meV per atom above its competing phases of other formulas, which is within the functional's error, so it is taken as level with them, which narrows the chemical potentials' range or fixes them.", "At a charge of −1 the defect can capture a hole from the valence-band top, which frees 0.92 eV. The atoms then rearrange, by 13.3 amu^½ Å in mass-weighted distance, and give 0.61 eV to phonons, so the emission peaks at 0.31 eV. Of that relaxation, 0.04 eV is the correction for the cell's size, mostly for the ions' polarisation beyond it. The motion and its forces are only those within the cell. An atom moves by 1.5 Å or more, so that distance is too long if a like site lies nearer. By the forces that set off that motion, the phonons' mean energy is 10 meV, and so the Huang–Rhys factor is 61. That makes the band 0.18 eV wide at half its height in the cold, and 0.42 eV at 300 K. The two states' parabolas cross 0.04 eV up, which is the classical barrier to capture without light. Any error in HSE06's gap passes into these energies. This capture is at the level (0/−1), 0.92 eV above the valence-band top and 0.49 eV below the conduction-band bottom. That isn't among the levels above, since the state at a charge of 0 misses being stable by 0.11 eV where it comes nearest. In that state, with one unpaired electron and 60% of the atoms' spin on one Si and two Te, it has 4 Te at 2.52 to 2.73 Å, where Al had 4 Te at 2.55 to 2.66 Å. One pair of parabolas doesn't describe so long a move, so the phonons' energy, the Huang–Rhys factor and the barrier can't be trusted. By these energies so much of what the capture frees goes to phonons that it would hardly give light, so its peak and width are only for information. In our tests in GaN, this method's emission peaks were 0.15 to 0.9 eV too low.", "These further numbers aren't settled. At a charge of 0 the search for a trapped electron found one that is bound by 0.31 eV, but only 22% of it lies on its leading atom. The distortion that traps the electron costs 0.44 eV, so that its light would peak at 0.66 eV."], "on_the_method": {"known_error": "Twenty donors' levels were 0.15 eV from measured ones on average, but the seven deeper than 0.1 eV were 0.4 off and the worst 1.4; formation energies were 0.5 eV off for Schottky and Frenkel pairs, nearly all in halides, and a like calculation of neutral oxygen vacancies was 0.8 eV off."}}, "run_times": {"this_property": ["Our DFT code, r²SCAN single point, 2 runs (10 atoms): 13 s (36 k-points) and 28 s (5×5×5 k-mesh) on 4 vCPUs.", "Our DFT code, r²SCAN single point with band energies (10 atoms, 36 k-points, bands at 79 k-points): 13 s on 16 vCPUs (AMD EPYC).", "Our DFT code, r²SCAN single point with band energies, 3 runs (10 atoms, 36 k-points): from 18 s (bands at 10 k-points) to 29 s (bands at 45 k-points) on 4 vCPUs (AMD EPYC), summing to 69 s.", "Our DFT code, HSE06 single point with band energies (10 atoms, 60 k-points, bands at 4 k-points): 3.8 min on 16 vCPUs (Intel Xeon).", "Our DFT code, r²SCAN single point with band energies (10 atoms, 4×4×4 k-mesh, bands at 4 k-points): 19 s on 4 vCPUs (Intel Xeon).", "Our DFT code, r²SCAN DFPT Γ-point phonons, permittivity and Born charges with their ground state (10 atoms, 80 k-points, 7×7×7 k-mesh for the density and further k-points of its own for the field's response): 6.0 min on 16 vCPUs (Intel Xeon).", "pydefect, finite-size charge corrections, 16 runs: 2 to 3 s each on 4 vCPUs, summing to 38 s.", "Its runs, timed or not, include those on the perfect crystal, and any on an element, but not those behind its hull of competing phases."]}}